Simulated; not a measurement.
{"formula": "Rb4Pa3PuSe8", "space_group": "R-3m", "property": "Bader charges", "method": {"name": "r²SCAN+rVV10, with Bader's analysis of the density", "program": "our DFT code", "known_error": "In our tests on over 100 crystals, our DFT code's and VASP's mean charges of an element differed by 0.01 e in the median, and by about 0.3 e at most, in perchlorates, where our DFT code's match a calculation with all the electrons."}, "notes": ["A Bader charge is not an oxidation state: in a salt it's usually smaller, and in an alloy it also counts how the atoms share the space.", "Our own script averages the atoms' charges, and gives any maximum of the density on a bond between two like atoms of a non-metal or metalloid to those atoms.", "Electrons between the atoms, as in an electride, count as an atom's unless the density has a maximum there.", "The values leave out spin–orbit coupling.", "The remaining notes are on the crystal's structure and ground state.", "Few compounds of Pa have been made, so a missing competing phase is likelier than usual.", "A partly filled 5f shell has several states in r²SCAN, and a calculation can end in one that is up to 0.1 eV per atom above the lowest, with another gap and another ranking of the magnetic orders.", "The ground state's moments on protactinium and plutonium are the spins alone, without the orbital moments that spin–orbit coupling brings. The real moments on protactinium and plutonium, and their order, may be quite different, or they may vanish.", "r²SCAN puts the filled 5f levels of protactinium and plutonium too high and the empty ones too low, which can close a gap.", "r²SCAN+rVV10 can give a metal moments that are too large, or that the real one lacks, and can choose the wrong order."], "values": {"mean_charges_e": {"Rb": 0.77, "Pa": 1.92, "Pu": 1.57, "Se": -1.3}, "mean_basin_volumes_Å3": {"Rb": 28.0, "Pa": 22.9, "Pu": 22.5, "Se": 36.5}}, "structure": {"cell": {"a": 8.447, "c": 24.051}, "sites": [["Rb", "3a", 0, 0, 0], ["Rb", "9e", 0.5, 0, 0], ["Pa", "9d", 0.5, 0, 0.5], ["Pu", "3b", 0, 0, 0.5], ["Se", "6c", 0, 0, 0.2355], ["Se", "18h", 0.1644, 0.8356, 0.0987]], "relaxed_in": "r²SCAN+rVV10", "starting_structure": "a calculated one from the Alexandria database"}, "ground_state": {"method": "r²SCAN+rVV10", "program": "our DFT code", "energy_above_hull_meV_per_atom": 18, "magnetic_order": "antiferromagnetic"}, "run_times": {"this_property": ["Our DFT code, r²SCAN+rVV10 single point with Bader charges (32 atoms, 240 k-points, spin-polarised): 1.8 h on 16 vCPUs (AMD EPYC)."]}}